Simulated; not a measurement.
{"formula": "Sr3MgIr8", "space_group": "R3m", "property": "orbital make-up of the electronic states", "method": {"name": "r²SCAN, with Löwdin's projections of the states", "program": "our DFT code", "known_error": "In our tests on 61 crystals, our DFT code and VASP agreed within 0.05 eV on a centre and 1 point on a share nine times in ten, but another choice of orbitals often changes a share by 10 to 60% of itself, and typically moves a centre by 0.1 eV, or by 0.3 for an early metal's d and 0.7 for a metal's p."}, "notes": ["Our DFT code projects the states on free atoms' orbitals, made orthogonal by Löwdin's method, and our own script averages over energy, so counts and shares are approximate.", "A shell's centre is the mean energy of the middle 80% of its filled states, over all its element's atoms, and its marks are the means around their 10% and 90% points. Its count includes its share of the bonds, so a formally empty shell has one too.", "Energies are from the Fermi level, and states are counted down to −12 eV. A shell may have gaps between its marks, so its centre is a mean and needn't be a level. Weight in a distant band can pull a mark far out, and the centre too.", "Densities of states are of both spins, and are converged to about 5%, except beside narrow peaks and in dips. Those at the Fermi level are averaged over about 0.1 eV, so beside a steep edge they take in its tail.", "The rest of the states lies in shells that aren't named, such as most elements' outer s, or in no orbital, as between the atoms. Most metals' empty p shells aren't projected on, so their neighbours' counts and shares take in part of that weight.", "The empty d shell of Sr is projected on for the shares, and not for the counts.", "The d shell of Sr is wide enough to take in part of the neighbours' states, so its weight at the Fermi level can be too high.", "These states are calculated without spin–orbit coupling, which would split Ir 5d."], "caution": "The crystal's structure or ground state is in some doubt; see the notes after the results.", "structure": {"cell": {"a": 5.414, "c": 26.066}, "sites": [["Sr", "3a", 0, 0, 0], ["Sr", "3a", 0, 0, 0.1255], ["Sr", "3a", 0, 0, 0.4998], ["Mg", "3a", 0, 0, 0.6245], ["Ir", "3a", 0, 0, 0.3116], ["Ir", "3a", 0, 0, 0.8117], ["Ir", "9b", 0.1624, 0.8376, 0.8987], ["Ir", "9b", 0.1714, 0.8286, 0.3916]], "relaxed_in": "r²SCAN", "starting_structure": "a calculated one from the Alexandria database"}, "values": {"filled_shells": {"Ir 5d": {"electrons_per_atom": 8.1, "centre_eV": -2.63, "lower_mark_eV": -4.9, "upper_mark_eV": -0.5}}, "states_at_the_fermi_level_per_eV_per_atom": 0.74, "mean_states_per_eV_per_atom_in_ranges_from_the_fermi_level": {"−1.5 to 0 eV": 1.18, "−0.3 to 0 eV": 0.79, "0 to 0.3 eV": 0.82, "0 to 1.5 eV": 0.56}, "shares_at_the_fermi_level_percent": {"Ir 5d": 92, "Sr 4d": 3, "the rest": 5}, "states_at_the_fermi_level_per_eV_per_atom_of_its_element": {"Sr 4d": 0.086, "Ir 5d": 1.02}}, "ground_state": {"method": "r²SCAN", "program": "our DFT code", "energy_above_hull_meV_per_atom": 89, "magnetic_order": "none"}, "notes_on_the_results": {"notes": ["Within 1.5 eV of the Fermi level the density of states, per eV and atom and averaged over about 0.1 eV, is highest (1.81) at −0.60 eV. Within 1.5 eV of the Fermi level it is lowest (0.42) at +0.65 eV.", "The remaining notes are on the crystal's structure and ground state.", "Spin–orbit coupling takes the ground state's density of states at the Fermi level from 0.74 to 0.97 per eV per atom. So large a change may come from a sharp peak, and is then unreliable."]}, "run_times": {"this_property": ["Our DFT code, r²SCAN single point with density of states, 2 runs (12 atoms, 8×8×8 k-mesh, 14×14×14 k-mesh for the density of states): 66 to 98 s each on 16 vCPUs.", "Of these, the runs added for the analysis of the shells (methods run: r²SCAN) used 26 vCPU-minutes.", "Of these, the runs added for the analysis of the Fermi level (methods run: r²SCAN) used 18 vCPU-minutes.", "A calculation may also rest on runs that weren't added for it."]}}